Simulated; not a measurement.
{"formula": "SrPtSb", "space_group": "P-6m2", "property": "optical response and colour of a metal", "method": {"name": "r²SCAN+rVV10", "program": "dft", "known_error": "In our tests on 21 metals, its reflectance near 633 nm missed the measured one by 4 percentage points in the median, but by 19 to 28 in copper, TiN and AuAl₂, and in an earlier test by 38 in VN."}, "notes": ["The spectrum is that of independent particles, without local fields or spin–orbit coupling. The free electrons' damping isn't calculated, but taken as 0.1 eV. The transitions between bands are smeared by 0.1 eV, and their lifetimes, which would smooth peaks and dips, are left out.", "The lowest plasmon is taken as the first energy at which ε₁ rises through zero with an ε₂ under 2, or under 5 if that zero is sharp. The strongest peak of energy loss can lie far higher.", "The remaining notes are on the crystal's structure and ground state.", "A crystal with this formula and space group has been made, but this one began from another, predicted structure, and needn't have the same arrangement of atoms."], "structure": {"cell": {"a": 4.504, "c": 13.648}, "sites": [["Sr", "1a", 0, 0, 0], ["Sr", "2g", 0, 0, 0.3334], ["Pt", "1d", "1/3", "2/3", 0.5], ["Pt", "2i", "2/3", "1/3", 0.1689], ["Sb", "1f", "2/3", "1/3", 0.5], ["Sb", "2h", "1/3", "2/3", 0.1638]], "relaxed_in": "r²SCAN+rVV10", "starting_structure": "a calculated one from the Alexandria database"}, "values": {"unscreened_plasma_energy_of_free_electrons_eV": 4.53, "least_unscreened_plasma_energy_over_polarisations_eV": 0.92, "polarisation_of_plasmon_and_onset": "across c", "lowest_plasmon_eV": 3.3, "interband_onset_eV": null, "width_of_clear_window_above_plasmon_eV": 0.0, "reflectance_percent": {"450 nm": 36, "550 nm": 43, "633 nm": 57, "650 nm": 57}, "permittivity_at_633_nm": {"ε1": -5.2, "ε2": 6.7}, "dip_in_reflectance": {"wavelength_nm": 510, "reflectance_percent": 33}, "interband_ε2": {"0.5 eV": 8.7, "0.75 eV": 4.6, "1 eV": 5.2, "1.25 eV": 24, "1.5 eV": 15, "2 eV": 5.8, "3 eV": 5.3, "5 eV": 5.9}, "plasmonic_quality_−ε1/ε2_at_633_nm": 0.77, "colour_CIELAB": {"L*": 73, "a*": 14, "b*": 10, "C*": 17}, "sunlight_absorbed_by_an_opaque_piece_percent": 50, "daylight_through_a_10_nm_film_percent": 52, "width_of_hyperbolic_range_eV": 0.43, "absorption_of_a_small_sphere_in_water_um2_per_um3": {"400 to 700 nm": 27, "700 to 1350 nm": 5.9}, "mean_interband_ε2_from_800_to_2500_nm": 12}, "ground_state": {"method": "r²SCAN+rVV10", "program": "dft", "energy_above_hull_meV_per_atom": 12, "magnetic_order": "none"}, "notes_on_the_results": {"notes": ["A reflectance is a flat surface's at normal incidence, and the colour is that of its mirror reflection in daylight. They and ε are means over polarisations. The film is free-standing, and the sunlight is AM1.5G. The sphere is far smaller than the wavelength, and a value for a range is a mean over photon energy. The dip is the lowest clear local minimum from 390 to 750 nm, and its place is only rough.", "The crystal is so anisotropic that the film is calculated from the whole tensor of ε, and not from its mean. The film's value is the daylight that passes through flat grains which are much wider than the wavelength, averaged over all their orientations, for unpolarised light that falls face on. A single crystal 10 nm thick would pass 47 to 58%, depending on its orientation. A film whose grains are far smaller than its thickness would pass 53%, by Bruggeman's effective medium. We haven't tested either model of the grains against a measured film, and grains of a size between them can give a value outside both.", "The free electrons' plasma energy is 4.53 eV (5.5 across c and 0.9 along c). The plasmon is given for light polarised across c, where the crystal conducts best. That polarisation's ε₁ first rises through zero at 0.99 eV, but with an ε₂ of 9.6 that is too damped to count as a plasmon. The lowest zero that is sharp, or has little loss, is the plasmon at 3.30 eV. By axis, the lowest plasmons are: 3.30 eV (a zero at 0.99 eV is too damped) across c and 0.92 eV along c.", "Up to 8 eV, the mean ε₂ of the transitions between bands has local peaks of 25 at 1.3 eV, 7.3 at 2.8 eV and 8.1 at 4.3 eV. For light polarised across c, the ε₂ of the transitions between bands is already over 1 at 0.3 eV, the lowest energy that is looked at, so no onset is given. It is over 1 at the plasmon, so no clear window, in which it would stay under 1, opens there.", "At 633 nm, by axis, ε is −11 + 7.9i across c and 6.7 + 4.3i along c. Depending on the polarisation, it reflects 73% across c and 25% along c, a contrast of 49 points by the unrounded values.", "Between 0.5 and 5 eV, a small sphere of it in water absorbs with its most prominent peak at 3.13 eV, where its cross-section for each volume is 59 μm² per μm³ and ε is −2.1 + 3.5i for the polarisation that absorbs most. The sphere's plasmon needs ε₁ near −3.5 and a small ε₂.", "From 1.78 eV to 2.21 eV the crystal is hyperbolic: ε₁ is negative for one polarisation and positive for another, and in both larger in size than ε₂. The loss matters least at 2.03 eV, where ε is −9.3 + 6.3i across c and 6.7 + 4.5i along c. Its lower end is set by the negative ε₁, and just beyond it ε is −15 + 15i across c. Its upper end is set by the negative ε₁, and just beyond it ε is −4.3 + 4.5i across c.", "The remaining notes are on the crystal's structure and ground state.", "The crystal lies 12 meV per atom above another structure of this formula, one from Alexandria in space group I4_1md."]}, "run_times": {"this_property": ["r²SCAN+rVV10 single point with independent-particle optics (9 atoms, 400 k-points, 162 bands, k·p interpolation between the k-points): 2.3 min on 4 vCPUs (Intel Xeon)."]}}